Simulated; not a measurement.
{"step": "Ta(NH3)I2* → Ta(NH3)I* + I*", "face": "ε-TaN(10-11)", "about": "Part of a network of reactions for the thermal atomic layer deposition of TaN on itself. The slab was cut from the crystal at rev-vdW-DF2's lattice (a = 5.210, c = 2.913 Å), and is 9.2 Å thick, with its lowest 58% of atoms held and N outermost. In rev-vdW-DF2 it had the lowest surface energy of 12 endings with the film's own formula, of 4 low-index faces that aren't polar, each in its smallest cell. In rev-vdW-DF2's tests of this slab with Cl, CO and an adatom, a finer k-mesh than the energies' moved an energy of adsorption by up to 0.02 eV (0.7%), a wider cell (where the site was the same) by 0.006 eV (0.3%), and more held layers by 0.03 eV (1.1%), where the percentages are of those energies' mean size. Vibrations are taken on a rigid slab, so by the reduced mass the stretch of a bond to one of its N, other than H's, can be a quarter or more too low. The film is taken to be this form of the crystal, though it may grow in another, or be amorphous.", "method": "Plane-wave PAW DFT in our DFT code. rev-vdW-DF2 made the structures and vibrations, from starts that learned potentials proposed, and r²SCAN+rVV10, optB88-vdW and RPBE are single points on those structures. optB88-vdW is close kin to rev-vdW-DF2, so their agreement shows little, and RPBE has no dispersion, so it binds large fragments too weakly. A star marks what is adsorbed. Each fragment is alone in its cell on a clean face, where a film that grows is crowded and rough. Energies are electronic, with no zero-point energy unless they say so. The slab is Ta48N48, with its lowest 56 atoms held, in a cell of 1.12 nm² by 25 Å, with a dipole correction. Its k-mesh is 2×2 shifted for structures and 3×3 shifted for energies, which are extrapolated from a Gaussian smearing of 0.2 eV. Each energy had a search for lower electronic states. rev-vdW-DF2's also tested for a magnet, and the other methods have spin only where it found one. Wavenumbers are with the slab held still, so by the reduced mass the stretch of a bond to one of its atoms is too low, by up to about half where that atom is much the lighter. Reactants and products are each at their lowest found, and apart, from runs that aren't among those timed here. Atoms count as bonded within 1.22 times the sum of their covalent radii plus 0.1 Å, and hollows of different stacking aren't told apart.", "search": "The learned potential PET-MAD began 18 scans and 40 guesses with the bonds half made, and refined the lowest, which it also tried at 24 other places. Another learned potential climbed from 32 copies of the lowest tops. DFT tried 4 of the lowest paths, and a lower one may exist. Moves between sites and conformers are taken to be faster than the step. One calculator jumped between all these structures, which is the likely cause of any warning on its trajectory's energy.", "known_errors": ["Against 15 barriers of small molecules on Ru, Rh, Ir and NiAl, derived from measurements (three are those of functionals that match molecular beams, one of them RPBE), the mean absolute error was 0.41 eV (46% of the mean size) in rev-vdW-DF2, 0.50 (55%) in r²SCAN+rVV10, 0.35 (39%) in optB88-vdW and 0.16 (18%) in RPBE. On average rev-vdW-DF2 put the 7 from the gas 0.56 eV (77%) too low, the 5 splittings on the surface 0.29 eV (31%) too low and the 3 recombinations 0.28 eV (22%) too high. In rev-vdW-DF2, 29 differences between them of over 0.2 eV (0.87 on average) were 58% off, and 86% had the right sign. So rev-vdW-DF2 missed our pass mark (0.2 eV and 25%, with differences under 50% off and 85% right in sign). RPBE met it. Trends between faces are barely tested. No measured case had a halogen, a precursor or a large ligand, or was on Mo or a silicide.", "In all 26 whole reactions that were checked against tabulated enthalpies (of metal halides, carbonyls and RuO₄), all four methods put the way from the gaseous precursor to the film too far uphill, by a mean 1.6 to 1.9 eV a molecule (47% to 57% of the mean size). Their spread doesn't show this error, and how it's shared among the steps is unknown.", "A random 162 steps were searched again on PET-MAD alone, about three times as hard and from another seed. In rev-vdW-DF2 its top was over 0.1 eV lower (about 14% of a typical barrier) in 24, and that much higher in 11. Only 10 of the lower ones were converged saddles that lead to the products, and those were at most 0.5 eV lower.", "As a test of the program alone, VASP made r²SCAN+rVV10 single points on the same structures for 1099 steps of smaller fragments without spin. Its barriers differed from our DFT code's by a mean 0.004 eV (0.6% of their mean size), and by at most 0.03."], "outcome": "The top is a saddle that was converged on DFT's forces, with a negative curvature along its mode. DFT relaxations from its two sides gave the structures before and after it. Those could stop at 0.05 eV/Å, so either may be a shelf and no true minimum.", "top_above_the_reactants_eV": {"rev-vdW-DF2": 0.03, "r²SCAN+rVV10": 0.05, "optB88-vdW": 0.01, "RPBE": 0.01, "range": "0.04 eV, of values near zero (0.04 eV without RPBE)"}, "reaction_energy_eV": {"rev-vdW-DF2": -0.13, "r²SCAN+rVV10": -0.12, "optB88-vdW": -0.16, "RPBE": -0.21, "range": "0.09 eV, 58% of their mean size (0.04 eV without RPBE)", "signs": "agree"}, "rates": {"about": "By transition-state theory, at kT/h over the highest in free energy of the top and the two sides, with no tunnelling, diffusion or count of equivalent paths. Where two fragments meet, a constant is per site, and is to be multiplied by both coverages. The adsorbate's atoms vibrate harmonically on a rigid slab, with imaginary modes and those under 50 cm⁻¹ raised to that, which understates the entropy of what is loosely bound.", "°C": [200, 300, 400], "forward": {"rev-vdW-DF2_zero_point_change_to_the_top_eV": -0.01, "rev-vdW-DF2_prefactor_over_the_top_at_300_°C_per_s": "3.4e+12", "log10_rate_constant_per_s": {"rev-vdW-DF2": [12.3, 12.3, 12.4], "r²SCAN+rVV10": [12.1, 12.2, 12.2], "optB88-vdW": [12.5, 12.5, 12.6], "RPBE": [12.5, 12.5, 12.5], "range": [0.4, 0.3, 0.4], "range_without_RPBE": [0.4, 0.3, 0.4]}}, "backward": {"rev-vdW-DF2_zero_point_change_to_the_top_eV": 0.0, "rev-vdW-DF2_prefactor_over_the_top_at_300_°C_per_s": "2.7e+12", "log10_rate_constant_per_s": {"rev-vdW-DF2": [10.7, 11.0, 11.2], "r²SCAN+rVV10": [10.6, 11.0, 11.2], "optB88-vdW": [10.7, 11.0, 11.2], "RPBE": [10.1, 10.5, 10.8], "range": [0.6, 0.5, 0.4], "range_without_RPBE": [0.1, 0.0, 0.0]}}}, "in_rev-vdW-DF2": {"apart": {"Ta(NH3)I2*": "Ta to 2 N and 4 Ta; I to 1 Ta; I to 2 Ta", "Ta(NH3)I*": "Ta to 2 N and 4 Ta; I to 1 Ta", "I*": "I to 2 Ta"}, "along_the_path": {"before": {"eV_against_the_top_on_the_structures_mesh": -0.02, "parting_Ta1–I2_Å": 3.01, "bonded": "Ta to 2 N and 4 Ta; I to 1 Ta; I to 2 Ta"}, "top": {"eV_against_the_top_on_the_structures_mesh": 0.0, "parting_Ta1–I2_Å": 3.3, "bonded": "Ta to 2 N and 4 Ta; I to 1 Ta (×2)"}, "after": {"eV_against_the_top_on_the_structures_mesh": -0.1, "parting_Ta1–I2_Å": 4.02, "bonded": "Ta to 2 N and 4 Ta; I to 2 Ta; I to 1 Ta"}}, "at_the_top": {"bonds_to_the_slab_Å": {"Ta1–N(s)": [2.02, 2.05], "Ta1–Ta(s)": [2.7, 3.09, 3.17, 3.26], "I2–Ta(s)": [2.9], "I3–Ta(s)": [3.04]}, "own_bonds_Å": {"Ta1–I2": 3.3, "Ta1–I3": 2.86, "Ta1–N4": 2.31, "N4–H5": 1.03, "N4–H6": 1.02, "N4–H7": 1.02}, "bader_charge_e": 0.29, "bader_charges_e": {"Ta1": 1.34, "I2": -0.57, "I3": -0.55, "N4": -1.09, "H5": 0.39, "H6": 0.39, "H7": 0.38}, "work_function_eV": {"clean": 4.28, "with_it": 3.44}, "d_band_centre_of_the_bonded_atoms_when_clean_eV": 0.92, "largest_move_of_a_slab_atom_Å": 0.24, "wavenumbers_cm-1": "17i 34 41 51 56 74 91 96 107 114 162 190 353 559 582 1187 1587 1599 3324 3420 3447", "structure_Å": "Ta1 0.00 0.00 0.96; I2 -2.89 1.15 2.04; I3 1.54 2.18 1.98; N4 0.12 -1.22 2.92; H5 -0.37 -2.11 2.79; H6 1.10 -1.43 3.13; H7 -0.29 -0.76 3.75; Ta(s) -1.41 -0.06 -1.34; Ta(s) 0.50 2.56 -0.85; Ta(s) 0.53 -2.66 -0.84; N(s) 0.65 0.51 -0.91; Ta(s) 2.73 -0.13 -0.49; N(s) -1.02 -1.57 0.19; Ta(s) -2.59 2.53 -0.48"}}, "run_times": ["a search for a fragment's poses with the learned potential PET-MAD (103 atoms): 795 s on 16 vCPUs (Intel Xeon).", "a search for a step's saddles with the learned potential PET-MAD (103 atoms): 837 s on 16 vCPUs (Intel Xeon).", "rev-vdW-DF2 search for a saddle and its ends in our DFT code, with the learned potential PET-MAD choosing the steps, 2 runs (103 atoms): 1,465 to 1,572 s each on 16 vCPUs (AMD EPYC, Intel Xeon).", "rev-vdW-DF2 relaxation of a slab in our DFT code (96 atoms): 72 s on 16 vCPUs (AMD EPYC).", "rev-vdW-DF2 single point on a slab in our DFT code, with a search for lower electronic states, 3 runs (96 to 103 atoms): 51 to 1,028 s each on 16 vCPUs (AMD EPYC, Intel Xeon).", "r²SCAN+rVV10 single point on a slab in our DFT code, with a search for lower electronic states, 2 runs (96 to 103 atoms): 514 to 811 s each on 16 vCPUs (Intel Xeon).", "optB88-vdW single point on a slab in our DFT code, with a search for lower electronic states, 2 runs (96 to 103 atoms): 78 to 118 s each on 16 vCPUs (AMD EPYC, Intel Xeon).", "RPBE single point on a slab in our DFT code, with a search for lower electronic states, 2 runs (96 to 103 atoms): 71 to 153 s each on 16 vCPUs (AMD EPYC, Intel Xeon).", "searches for saddles and their ends with a learned potential, and not DFT (103 atoms): 33 s on one shared H100.", "rev-vdW-DF2 force constants of an adsorbate by finite differences in our DFT code, 2 runs (103 atoms): 553 to 1,078 s each on 16 vCPUs (AMD EPYC, Intel Xeon)."]}